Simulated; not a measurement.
{"material": "amorphous HfAl₂O₅", "defect": "Co in place of Hf", "method": "These results are calculated by density functional theory, in the hybrid HSE06 unless a key names another functional. The film is modelled by 6 periodic cells, with no surface, which were chosen from 8 for a low energy and a wide gap. First the learned potential PET-MAD-S 1.6 quenched them from the melt at about 70 K/ps, with springs to keep hot anions from pairing. r²SCAN then aged each by keeping whichever of over 100 local disturbances lowered it, and r²SCAN+rVV10 relaxed it to zero stress. Plain r²SCAN then relaxed its atoms once more. Each site is a random Hf atom of a cell. The film only relaxes about the defect, and isn't melted or annealed with it, so an impurity that was there during growth may be bonded otherwise. Our plane-wave PAW DFT code relaxed each charge at fixed volume and spin, first in r²SCAN (500 eV) from distorted starts and from the neighbouring charges' structures, and then in HSE06 (450 eV) from the best of those, at the k-point (¼, ¼, ¼), with Γ too for the band edges. Spin–orbit coupling and zero-point motion are left out. Charged cells have Kumagai and Oba's correction, and vertical levels that of Gake et al., both in our own code, with the film's dielectric constants from perturbation theory in r²SCAN, at Γ in one to three of its cells.", "known_error": "In our tests, mostly on vacancies, H and main-group guests in oxides and nitrides, a site's thermodynamic level in HSE06 moved by 0.05 eV in VASP at the same structures (root mean square), by 0.2 in a cell four times as large, and by 0.2 with 60% more starts, which moved a mean of six sites by 0.1. Most hardly moved, and a few by 1 eV or more. Those starts moved HSE06's vertical levels by 0.4 eV, and formation energies in both HSE06 and r²SCAN by 0.2, apart from two sites in Si₃N₄. Where we compared them, HSE06's gaps of such cells lay from about 1.5 eV under measured ones (SiO₂ and AlN) to about 1 over (Nb₂O₅), so whether a level near an edge is in a real film's gap isn't settled.", "check_against_measurements": "In HSE06, eleven vertical levels in amorphous oxides were 0.9 eV from measured absorption, photoemission and detrapping energies (root mean square), which misses our bar of 0.6, though an absorption also has the attraction that these leave out. The error in a change was 1.2 eV, against 2.1 for predicting none. HSE06's thermodynamic levels in two silicate glasses failed against redox potentials in melts: under 80% of pairs were in order, and changes were worse than predicting none. A melt compensates each charge and these cells don't, and the errors follow the defect's charge, by about 1 eV for each unit.", "definitions": "A level is the Fermi level at which two relaxed charges are equal in energy, whatever barrier lies between them. A vertical level keeps the atoms of its first charge, and has no attraction between electron and hole. Each method's edges are its own highest filled and lowest empty levels of the same cell with nothing added. They can be tail states, and they and the film's own traps can lie on the miscoordinated atoms that a fast quench leaves. U is the level at which a charge gains an electron less that at which it loses one. It is given only at sites where every carrier is on or beside the defect, and the spin on the Co changes in both steps with no bond between anions made or broken, so its mean needn't be the difference of the mean levels. A carrier counts as spread if under about half of it lies in a sphere of 15 atoms' volume. So small a cell can't hold a shallow, hydrogen-like state. A state with no unpaired electron is spin-restricted. Each method has its own state of each charge, which is the lowest that it found, except that one with a spread carrier has to be 0.7 eV lower to count, and one with a carrier trapped elsewhere 0.5 eV. Charges that weren't tried can be lower, as the film itself can trap further carriers. A bond is any contact within 0.45 Å of the covalent radii's sum that no third atom bridges at over 80°. Formation energies have the Fermi level at the method's own valence edge, and exchange atoms with fcc Co and hcp Hf. They leave out what the glass itself gained, where undoing the defect shows a gain. If the Co held all the change, its formal valence would be the charge plus 4. An atom's spin or share is that in its Voronoi cell.", "charges_tried": ["+1", "0", "−1", "−2", "−3"], "site": "3 of 6", "place_angstrom": [4.42, 10.18, 0.06], "bonds_of_the_Hf_that_was_there_in_r2scan": "O at 2.03, O at 2.07, O at 2.14, O at 2.16, O at 2.19, O at 2.23, O at 2.27 Å", "the_host_cells_atoms_by_number_of_bonds_in_r2scan": {"Al": {"4": 9, "5": 15, "6": 4}, "Hf": {"6": 4, "7": 8, "8": 2}, "O": {"2": 1, "3": 47, "4": 22}}, "structure_before_relaxing_made_from_the_r2scan_host": {"lattice_angstrom": [[10.481, 0.263, -0.038], [0.264, 10.59, -0.136], [-0.039, -0.135, 10.837]], "positions_angstrom": {"Al1": [2.54, 3.18, 4.39], "Al2": [7.61, 3.88, 3.61], "Al3": [4.09, 4.8, 6.17], "Al4": [2.14, 8.14, 10.09], "Al5": [4.67, 5.15, 3.28], "Al6": [9.76, 1.92, 10.57], "Al7": [1.59, 0.49, 8.94], "Al8": [3.72, 10.26, 3.5], "Al9": [9.7, 6.68, 6.04], "Al10": [6.31, 9.16, 2.06], "Al11": [3.95, 3.42, 10.56], "Al12": [9.69, 4.06, 1.84], "Al13": [10.24, 7.91, 8.89], "Al14": [7.59, 6.3, 1.47], "Al15": [4.96, 1.39, 8.42], "Al16": [0.6, 8.87, 3.81], "Al17": [2.54, 2.82, 7.79], "Al18": [7.03, 5.8, 5.54], "Al19": [2.71, 5.88, 8.88], "Al20": [3.35, 7.82, 2.44], "Al21": [9.65, 8.5, 0.91], "Al22": [8.26, 8.24, 3.76], "Al23": [1.1, 8.61, 6.72], "Al24": [0.82, 0.79, 4.53], "Al25": [1.73, 5.48, 1.15], "Al26": [1.81, 6.0, 4.28], "Al27": [3.59, 10.35, 6.35], "Al28": [10.05, 3.88, 5.13], "Hf29": [7.59, 8.49, 7.12], "Hf30": [4.67, 6.72, 10.85], "Hf31": [1.92, 1.95, 1.38], "Hf32": [9.55, 1.03, 7.12], "Hf33": [7.17, 3.52, 10.49], "Hf34": [4.58, 7.74, 7.24], "Hf35": [7.5, 0.05, 9.79], "Hf36": [8.48, 0.85, 2.29], "Hf37": [7.74, 6.49, 9.3], "Hf38": [5.11, 1.92, 2.23], "Hf39": [10.28, 4.29, 8.42], "Hf40": [7.05, 3.12, 7.06], "Hf41": [6.4, 0.3, 5.38], "O42": [5.92, 7.19, 5.9], "O43": [7.96, 4.56, 1.71], "O44": [9.86, 8.2, 7.03], "O45": [2.31, 8.97, 3.36], "O46": [3.54, 5.99, 7.27], "O47": [9.78, 6.16, 9.02], "O48": [5.51, 3.45, 0.78], "O49": [1.46, 7.47, 8.39], "O50": [1.8, 4.37, 8.51], "O51": [10.19, 2.38, 1.48], "O52": [0.83, 7.2, 5.14], "O53": [5.82, 8.59, 0.39], "O54": [3.98, 3.45, 3.28], "O55": [5.61, 10.54, 9.31], "O56": [8.08, 6.46, 7.06], "O57": [5.83, 0.27, 1.38], "O58": [9.23, 0.88, 9.25], "O59": [10.29, 5.06, 6.48], "O60": [0.83, 10.07, 7.77], "O61": [8.57, 6.69, 4.64], "O62": [2.51, 3.87, 0.84], "O63": [0.13, 5.12, 1.5], "O64": [9.0, 2.91, 7.6], "O65": [8.76, 10.03, 0.68], "O66": [7.3, 4.57, 8.74], "O67": [1.02, 1.2, 10.51], "O68": [7.99, 1.82, 0.42], "O69": [9.35, 3.62, 10.21], "O70": [10.23, 0.31, 3.19], "O71": [5.78, 4.56, 6.37], "O72": [2.15, 6.3, 10.61], "O73": [7.14, 7.6, 2.54], "O74": [0.38, 8.28, 10.57], "O75": [5.58, 1.7, 6.75], "O76": [7.02, 2.29, 3.01], "O77": [7.91, 10.47, 7.52], "O78": [7.94, 1.5, 5.73], "O79": [4.77, 8.89, 3.0], "O80": [2.9, 8.75, 6.54], "O81": [3.98, 2.82, 8.86], "O82": [4.47, 6.33, 1.99], "O83": [0.94, 2.09, 8.15], "O84": [2.09, 6.49, 2.61], "O85": [7.81, 9.14, 5.25], "O86": [3.59, 5.64, 4.64], "O87": [0.47, 9.8, 5.34], "O88": [3.74, 1.65, 11.16], "O89": [6.23, 7.64, 8.49], "O90": [0.09, 1.95, 5.62], "O91": [8.02, 4.15, 5.43], "O92": [2.73, 9.84, 9.73], "O93": [4.16, 5.06, 9.86], "O94": [9.83, 8.37, 2.75], "O95": [8.5, 8.55, 9.11], "O96": [3.12, 0.86, 7.83], "O97": [5.28, 9.72, 6.41], "O98": [4.96, 0.77, 4.01], "O99": [6.61, 2.11, 9.07], "O100": [3.21, 0.46, 2.07], "O101": [6.57, 5.88, 0.04], "O102": [3.09, 3.32, 6.12], "O103": [1.64, 2.03, 3.42], "O104": [3.3, 8.44, 0.77], "O105": [1.22, 4.37, 4.44], "O106": [2.6, 0.41, 5.05], "O107": [7.59, 10.04, 3.11], "O108": [8.67, 7.14, 0.4], "O109": [3.78, 7.56, 9.22], "O110": [6.33, 5.11, 3.8], "O111": [9.38, 3.67, 3.52], "Co112": [4.42, 10.18, 0.06]}}, "gap_in_hse06_ev": 5.73, "gap_in_r2scan_ev": 4.53, "levels": [{"charges": "+1/0", "above_valence_edge_in_hse06_ev": 0.56, "below_conduction_edge_in_hse06_ev": 5.17, "above_valence_edge_in_r2scan_ev": 0.2}, {"charges": "0/−1", "above_valence_edge_in_hse06_ev": 0.75, "below_conduction_edge_in_hse06_ev": 4.98, "above_valence_edge_in_r2scan_ev": 0.56, "notes_on_hse06": ["Here the spin changes on the atoms beside the Co, and hardly on the Co itself."]}, {"charges": "−1/−2", "above_valence_edge_in_hse06_ev": 2.21, "below_conduction_edge_in_hse06_ev": 3.52, "above_valence_edge_in_r2scan_ev": 1.83}, {"charges": "−2/−3", "above_valence_edge_in_hse06_ev": 5.7, "below_conduction_edge_in_hse06_ev": 0.04, "above_valence_edge_in_r2scan_ev": 4.5}], "vertical_levels": [{"from_charge": "+1", "to_charge": "0", "above_valence_edge_in_hse06_ev": 2.06, "below_conduction_edge_in_hse06_ev": 3.67}, {"from_charge": "0", "to_charge": "−1", "above_valence_edge_in_hse06_ev": 2.21, "below_conduction_edge_in_hse06_ev": 3.52}, {"from_charge": "−1", "to_charge": "−2", "above_valence_edge_in_hse06_ev": 3.3, "below_conduction_edge_in_hse06_ev": 2.43}, {"from_charge": "−2", "to_charge": "−1", "above_valence_edge_in_hse06_ev": 1.15, "below_conduction_edge_in_hse06_ev": 4.58}, {"from_charge": "−3", "to_charge": "−2", "above_valence_edge_in_hse06_ev": 4.41, "below_conduction_edge_in_hse06_ev": 1.33}], "u_by_charge_in_hse06_ev": {"−2": 3.49}, "states_in_hse06": [{"charge": "+1", "unpaired_electrons": 2, "carriers": "on or beside the defect", "lowest_of_the_charges_tried_at_fermi_levels": "below 0.56 eV", "formation_energy_in_r2scan_ev": 9.51, "correction_included_in_hse06_ev": -0.15, "bonds_of_the_added_Co": "O at 1.78, O at 1.79, O at 1.83, O at 1.86, O at 2.06, O at 2.07 Å", "atoms_with_most_spin": [{"atom": "Co112", "spin": 0.92}, {"atom": "O55", "spin": 0.76, "from_the_added_atom_angstrom": 2.1, "bonds": "Al at 1.93, Co at 2.06, Hf at 2.29 Å"}, {"atom": "O92", "spin": 0.14, "from_the_added_atom_angstrom": 1.8, "bonds": "Co at 1.78, Al at 1.80, Al at 1.87 Å"}, {"atom": "O77", "spin": 0.13, "from_the_added_atom_angstrom": 4.3, "bonds": "Hf at 2.02, Hf at 2.03 Å"}], "other_minima": [{"uncorrected_energy_over_this_in_hse06_ev": -0.41, "unpaired_electrons": 4, "carriers": "some trapped elsewhere in the film"}, {"uncorrected_energy_over_this_in_hse06_ev": 0.05, "unpaired_electrons": 4}, {"uncorrected_energy_over_this_in_hse06_ev": 0.24, "unpaired_electrons": 2}, {"uncorrected_energy_over_this_in_hse06_ev": 0.34, "unpaired_electrons": 4}], "unpaired_electrons_tried_in_either_method": [0, 2, 4], "starts": {"HSE06": 8, "r²SCAN": 32}, "largest_force_ev_per_angstrom": 0.012, "relaxed_positions_of_atoms_that_moved_over_0.15_angstrom": {"Al6": [9.57, 1.7, 10.5], "Al7": [1.69, 0.61, 8.96], "Al8": [3.61, 10.23, 3.4], "Al11": [4.08, 3.63, 10.41], "Al12": [9.59, 3.86, 1.68], "Al17": [2.56, 2.99, 7.73], "Al23": [1.07, 8.66, 6.86], "Al25": [1.87, 5.41, 1.06], "Al27": [3.45, 10.34, 6.25], "Hf30": [4.92, 7.01, 10.63], "Hf31": [1.75, 2.27, 1.28], "Hf32": [9.77, 1.11, 7.06], "Hf35": [7.29, -0.29, 10.0], "Hf41": [6.23, 0.28, 5.31], "O42": [6.04, 7.23, 6.01], "O51": [9.97, 2.1, 1.46], "O53": [6.33, 8.57, 0.31], "O55": [5.31, 10.7, 9.72], "O57": [5.28, 0.15, 1.42], "O58": [8.94, 0.66, 9.18], "O60": [0.89, 10.14, 7.9], "O62": [2.83, 3.97, 0.72], "O63": [0.63, 4.24, 1.4], "O67": [0.9, 1.42, 10.39], "O68": [7.74, 1.64, 0.42], "O69": [9.27, 3.48, 10.33], "O77": [6.82, 10.05, 7.99], "O78": [7.92, 1.24, 6.11], "O82": [4.52, 6.39, 1.84], "O83": [1.04, 2.12, 7.99], "O88": [3.62, 1.63, 11.31], "O89": [6.13, 7.38, 8.62], "O92": [2.66, 10.02, 9.99], "O93": [4.24, 5.25, 9.73], "O96": [3.2, 0.73, 7.84], "O97": [5.08, 9.71, 6.04], "O98": [4.78, 0.85, 3.9], "O99": [6.46, 2.16, 9.0], "O100": [2.71, 0.32, 1.95], "O104": [3.51, 8.53, 0.7], "O107": [7.4, 10.08, 3.11], "O108": [8.86, 6.97, 0.57], "O109": [3.71, 7.72, 9.14], "Co112": [3.95, 10.52, 0.36]}}, {"charge": "0", "unpaired_electrons": 5, "carriers": "on or beside the defect", "lowest_of_the_charges_tried_at_fermi_levels": "above 0.56 eV and below 0.75 eV", "formation_energy_in_r2scan_ev": 9.71, "bonds_of_the_added_Co": "O at 1.91, O at 2.00, O at 2.00, O at 2.14, O at 2.25, O at 2.34 Å", "atoms_with_most_spin": [{"atom": "Co112", "spin": 3.19}, {"atom": "O92", "spin": 0.85, "from_the_added_atom_angstrom": 2.1, "bonds": "Al at 1.87, Al at 1.91, Co at 2.14 Å"}, {"atom": "O53", "spin": 0.2, "from_the_added_atom_angstrom": 2.0, "bonds": "Al at 1.82, Co at 2.00, Hf at 2.08 Å"}, {"atom": "O55", "spin": 0.2, "from_the_added_atom_angstrom": 1.9, "bonds": "Al at 1.80, Co at 1.91, Hf at 2.19 Å"}], "other_minima": [{"uncorrected_energy_over_this_in_hse06_ev": 0.17, "unpaired_electrons": 1}, {"uncorrected_energy_over_this_in_hse06_ev": 0.22, "unpaired_electrons": 3}], "unpaired_electrons_tried_in_either_method": [1, 3, 5], "starts": {"HSE06": 4, "r²SCAN": 33}, "largest_force_ev_per_angstrom": 0.018, "relaxed_positions_of_atoms_that_moved_over_0.15_angstrom": {"Al16": [0.57, 9.03, 3.67], "O52": [0.88, 7.11, 5.29], "O67": [1.06, 0.98, 10.53], "Co112": [4.62, 10.17, 0.06]}}, {"charge": "−1", "unpaired_electrons": 4, "carriers": "on or beside the defect", "lowest_of_the_charges_tried_at_fermi_levels": "above 0.75 eV and below 2.21 eV", "formation_energy_in_r2scan_ev": 10.27, "correction_included_in_hse06_ev": 0.35, "bonds_of_the_added_Co": "O at 1.89, O at 1.94, O at 2.03, O at 2.15, O at 2.28, O at 2.34 Å", "atoms_with_most_spin": [{"atom": "Co112", "spin": 3.19}, {"atom": "O92", "spin": 0.21, "from_the_added_atom_angstrom": 1.9, "bonds": "Al at 1.80, Al at 1.85, Co at 1.89 Å"}, {"atom": "O55", "spin": 0.15, "from_the_added_atom_angstrom": 1.9, "bonds": "Al at 1.79, Co at 1.94, Hf at 2.13 Å"}, {"atom": "O53", "spin": 0.13, "from_the_added_atom_angstrom": 2.2, "bonds": "Al at 1.82, Hf at 2.04, Co at 2.15 Å"}], "other_minima": [{"uncorrected_energy_over_this_in_hse06_ev": 0.39, "unpaired_electrons": 2}], "unpaired_electrons_tried_in_either_method": [0, 2, 4], "starts": {"HSE06": 4, "r²SCAN": 23}, "largest_force_ev_per_angstrom": 0.023, "relaxed_positions_of_atoms_that_moved_over_0.15_angstrom": {"O57": [5.73, 0.2, 1.28], "O100": [3.2, 0.59, 2.21], "Co112": [4.52, 10.15, -0.1]}}, {"charge": "−2", "unpaired_electrons": 3, "carriers": "on or beside the defect", "lowest_of_the_charges_tried_at_fermi_levels": "above 2.21 eV and below 5.70 eV", "formation_energy_in_r2scan_ev": 12.11, "correction_included_in_hse06_ev": 0.98, "bonds_of_the_added_Co": "O at 2.02, O at 2.06, O at 2.17, O at 2.26, O at 2.28 Å", "atoms_with_most_spin": [{"atom": "Co112", "spin": 2.75}], "unpaired_electrons_tried_in_either_method": [1, 3], "starts": {"HSE06": 1, "r²SCAN": 14}, "largest_force_ev_per_angstrom": 0.031, "relaxed_positions_of_atoms_that_moved_over_0.15_angstrom": {"Hf38": [5.04, 1.81, 2.13], "O53": [5.97, 8.47, 0.37], "O100": [3.23, 0.57, 2.18]}}, {"charge": "−3", "unpaired_electrons": 2, "carriers": "on or beside the defect", "lowest_of_the_charges_tried_at_fermi_levels": "above 5.70 eV", "formation_energy_in_r2scan_ev": 16.61, "correction_included_in_hse06_ev": 1.87, "bonds_of_the_added_Co": "O at 2.08, O at 2.09, O at 2.11, O at 2.25 Å", "atoms_with_most_spin": [{"atom": "Co112", "spin": 1.98}], "other_minima": [{"uncorrected_energy_over_this_in_hse06_ev": 0.03, "unpaired_electrons": 4, "carriers": "some trapped elsewhere in the film"}], "unpaired_electrons_tried_in_either_method": [0, 2, 4], "starts": {"HSE06": 2, "r²SCAN": 13}, "largest_force_ev_per_angstrom": 0.029, "relaxed_positions_of_atoms_that_moved_over_0.15_angstrom": {"Al16": [0.59, 9.03, 3.65], "Hf30": [4.74, 6.87, 10.84], "Hf38": [5.02, 1.78, 2.08], "O52": [0.87, 7.11, 5.29], "O53": [6.12, 8.37, 0.4], "O55": [5.8, 10.49, 9.12], "O57": [6.02, 0.25, 1.32], "O72": [1.9, 6.27, 10.5], "O88": [3.64, 1.81, 11.22], "O100": [3.2, 0.61, 2.2], "O104": [3.29, 8.23, 0.75], "Co112": [4.49, 10.56, -0.13]}}]}